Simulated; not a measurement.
{"formula": "Ti2CN", "space_group": "R-3m", "property": "Bader charges", "method": {"name": "r²SCAN, with Bader's analysis of the density", "program": "our DFT code", "known_error": "In our tests on over 100 crystals, our DFT code's and VASP's mean charges of an element differed by 0.01 e in the median, and by about 0.3 e at most, in perchlorates, where our DFT code's match a calculation with all the electrons."}, "notes": ["A Bader charge is not an oxidation state: in a salt it's usually smaller, and in an alloy it also counts how the atoms share the space.", "Our own script averages the atoms' charges, and gives any maximum of the density on a bond between two like atoms of a non-metal or metalloid to those atoms.", "Electrons between the atoms, as in an electride, count as an atom's unless the density has a maximum there."], "caution": "The crystal's structure or ground state is in some doubt; see the notes after the results.", "values": {"mean_charges_e": {"Ti": 1.83, "C": -1.9, "N": -1.77}, "mean_basin_volumes_Å3": {"Ti": 7.7, "C": 12.2, "N": 11.5}}, "structure": {"cell": {"a": 3.023, "c": 14.855}, "sites": [["Ti", "6c", 0, 0, 0.2508], ["C", "3a", 0, 0, 0], ["N", "3b", 0, 0, 0.5]], "relaxed_in": "r²SCAN", "starting_structure": "a calculated one from the Materials Project"}, "ground_state": {"method": "r²SCAN", "program": "our DFT code", "energy_above_hull_meV_per_atom": 8, "magnetic_order": "none"}, "notes_on_the_results": {"notes": ["The remaining notes are on the crystal's structure and ground state.", "The crystal lies 8 meV per atom above another structure of this formula, one from our own calculations in space group I4_1/amd."]}, "run_times": {"this_property": ["Our DFT code, r²SCAN single point with Bader charges (4 atoms, 5,324 k-points): 11 s on 4 vCPUs (AMD EPYC)."]}}